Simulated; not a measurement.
{"formula": "PuRu2", "space_group": "Fd-3m", "property": "orbital make-up of the electronic states", "method": {"name": "r²SCAN, with Löwdin's projections of the states", "program": "our DFT code", "known_error": "In our tests on 61 crystals, our DFT code and VASP agreed within 0.05 eV on a centre and 1 point on a share nine times in ten, but another choice of orbitals often changes a share by 10 to 60% of itself, and typically moves a centre by 0.1 eV, or by 0.3 for an early metal's d and 0.7 for a metal's p."}, "notes": ["Our DFT code projects the states on free atoms' orbitals, made orthogonal by Löwdin's method, and our own script averages over energy, so counts and shares are approximate.", "A shell's centre is the mean energy of the middle 80% of its filled states, over all its element's atoms, and its marks are the means around their 10% and 90% points. Its count includes its share of the bonds, so a formally empty shell has one too.", "Energies are from the Fermi level, and states are counted down to −12 eV, or −17 for Pu 6d. A shell may have gaps between its marks, so its centre is a mean and needn't be a level. Weight in a distant band can pull a mark far out, and the centre too.", "In reality the 5f states of Pu are much changed by spin–orbit coupling and by correlation, which are left out, so their figures are only a rough guide.", "Densities of states are of both spins, and are converged to about 5%, except beside narrow peaks and in dips. Those at the Fermi level are averaged over about 0.1 eV, so beside a steep edge they take in its tail.", "The rest of the states lies in shells that aren't named, such as most elements' outer s, or in no orbital, as between the atoms. Most metals' empty p shells aren't projected on, so their neighbours' counts and shares take in part of that weight.", "The d shell of Pu is wide enough to take in part of the neighbours' states, so its weight in the filled states and at the Fermi level can be too high.", "The remaining notes are on the crystal's structure and ground state.", "A real form can lie above another if it is made at high pressure or temperature. DFT can also misrank two forms, as r²SCAN puts rutile above anatase, and hcp Co above bcc.", "A partly filled 5f shell has several states in r²SCAN, and a calculation can end in one that is up to 0.1 eV per atom above the lowest, with another gap and another ranking of the magnetic orders. In our tests, r²SCAN's volumes for metals with moments on plutonium ran from 6% too small to 10% too large.", "The ground state's moments on plutonium are the spins alone, without the orbital moments that spin–orbit coupling brings. The real moments on plutonium, and their order, may be quite different, and in many such metals they vanish.", "DFT can miss strong correlation in the 5f bands of plutonium, so the real states at the Fermi level may be quite different.", "The magnetic orders were compared without spin–orbit coupling, which is strong on Ru, and can change which is lowest.", "r²SCAN can give a metal moments that are too large, or that the real one lacks, and can choose the wrong order."], "caution": "The crystal's structure or ground state is in some doubt; see the notes after the results.", "structure": {"origin_choice": 2, "cell": {"a": 7.531}, "sites": [["Pu", "8a", 0.125, 0.125, 0.125], ["Ru", "16d", 0.5, 0.5, 0.5]], "relaxed_in": "r²SCAN", "starting_structure": "a measured one from the Crystallography Open Database"}, "values": {"filled_shells": {"Pu 6d": {"electrons_per_atom": 2.4, "centre_eV": -2.69, "lower_mark_eV": -4.5, "upper_mark_eV": -0.8}, "Pu 5f": {"electrons_per_atom": 5.2, "centre_eV": -1.25, "lower_mark_eV": -2.3, "upper_mark_eV": -0.3}, "Ru 4d": {"electrons_per_atom": 7.1, "centre_eV": -2.6, "lower_mark_eV": -4.5, "upper_mark_eV": -0.7}}, "states_at_the_fermi_level_per_eV_per_atom": 1.45, "mean_states_per_eV_per_atom_in_ranges_from_the_fermi_level": {"−1.5 to 0 eV": 1.84, "−0.3 to 0 eV": 1.14, "0 to 0.3 eV": 1.73, "0 to 1.5 eV": 1.23}, "shares_at_the_fermi_level_percent": {"Pu 5f": 64, "Ru 4d": 27, "Pu 6d": 6, "the rest": 3}, "states_at_the_fermi_level_per_eV_per_atom_of_its_element": {"Pu 6d": 0.25, "Pu 5f": 2.8, "Ru 4d": 0.58}}, "ground_state": {"method": "r²SCAN", "program": "our DFT code", "energy_above_hull_meV_per_atom": 15, "magnetic_order": "ferrimagnetic"}, "notes_on_the_results": {"notes": ["Within 1.5 eV of the Fermi level the density of states, per eV and atom and averaged over about 0.1 eV, is highest (2.86) at −1.05 eV. It stays above half of that from −2.33 to −0.73 eV, which reaches beyond those 1.5 eV. Within 1.5 eV of the Fermi level it is lowest (0.53) at +1.35 eV.", "The remaining notes are on the crystal's structure and ground state.", "The crystal lies 15 meV per atom above another structure of this formula, one built by analogy with a form of SmRu₂, in space group P6_3/mmc."]}, "run_times": {"this_property": ["Our DFT code, r²SCAN single point with density of states (6 atoms, 8×8×8 k-mesh, 15×15×15 k-mesh for the density of states, spin-polarised): 47 s on 4 vCPUs (AMD EPYC)."]}}